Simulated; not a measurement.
{"fragment": "SiH3Br", "formula": "SiH3Br", "face": "ScSi(010)", "about": "Part of a network of reactions for the thermal atomic layer deposition of ScSi on itself. The slab was cut from the crystal at rev-vdW-DF2's lattice (a = 3.975, b = 9.870, c = 3.658 Å), and is 7.6 Å thick, with its lowest 50% of atoms held and Sc and Si outermost. In rev-vdW-DF2 it had the lowest surface energy of 26 endings of 9 low-index faces that aren't polar, each in its smallest cell, at chemical potentials midway between those of the film's equilibria with its two neighbouring solids. In rev-vdW-DF2's tests of this slab with Cl, CO and an adatom, a finer k-mesh than the energies' moved an energy of adsorption by up to 0.01 eV (0.6%), a wider cell (where the site was the same) by 0.007 eV (0.3%), and more held layers by 0.02 eV (1.1%), where the percentages are of those energies' mean size. Its low work function can bring the program's warning of density in the vacuum, but 7.5 Å more vacuum moved the energies of HN(CH₃)₂, CH₃ and Br by at most 0.001 eV (0.1% of their binding).", "method": "Plane-wave PAW DFT. rev-vdW-DF2 made the structures and vibrations, from starts that learned potentials proposed, and r²SCAN+rVV10, optB88-vdW and RPBE are single points on those structures. optB88-vdW is close kin to rev-vdW-DF2, so their agreement shows little, and RPBE has no dispersion, so it binds large fragments too weakly. A star marks what is adsorbed. Each fragment is alone in its cell on a clean face, where a film that grows is crowded and rough. Energies are electronic, with no zero-point energy unless they say so. The slab is Sc32Si32, with its lowest 32 atoms held, in a cell of 1.16 nm² by 25 Å, with a dipole correction. Its k-mesh is 2×2 shifted for structures and 3×3 for energies, which are extrapolated from a Gaussian smearing of 0.2 eV. Each energy had a search for lower electronic states. rev-vdW-DF2's also tested for a magnet, and the other methods have spin only where it found one. Free molecules and solids were relaxed in rev-vdW-DF2 too, in cells and meshes of their own, and each method has one cutoff for them and the slab. Atoms count as bonded within 1.22 times the sum of their covalent radii plus 0.1 Å, and hollows of different stacking aren't told apart. Wavenumbers are with the slab held still, so by the reduced mass the stretch of a bond to one of its atoms is too low, by up to about half where that atom is much the lighter.", "search": "The learned potential PET-MAD relaxed 40 starts, which were made by bringing the free molecule down onto the face, and as that could put its centre on the slab, 24 more that were docked. It then tried 16 changes to the lowest. Another learned potential relaxed 96 more starts. DFT relaxed 5 of the proposed structures. Its state came from none of those searches' starts, but from a second search or a saddle's descent.", "known_errors": ["Against 9 binding energies of H, O and small molecules on Ru, Rh and Ir, derived from measurements, the mean absolute error was 0.33 eV (29% of the mean size) in rev-vdW-DF2, 0.49 (43%) in r²SCAN+rVV10, 0.33 (29%) in optB88-vdW and 0.29 (25%) in RPBE. In rev-vdW-DF2, all of them were too strong. RPBE's error is mostly that of NH₃ and two alkanes, which it binds too weakly or not at all. In rev-vdW-DF2, 7 differences between them of over 0.2 eV (0.61 on average) were 25% off, and 100% had the right sign. So rev-vdW-DF2 missed our pass mark (0.2 eV and 25%, with differences under 50% off and 85% right in sign). Trends between faces are barely tested. No measured case had a halogen, a precursor or a large ligand, or was on Mo or a compound.", "A random 75 early fragments were searched again, about three times as hard and from another seed. In rev-vdW-DF2 that found a state over 0.1 eV lower (3% of a mean formation energy) in 6 of them, by at most 0.8 eV. The larger ones among them had had about 50 to 65 starts on PET-MAD, where later ones have 112."], "first_starts_that_became_something_else_on_PET-MAD": {"SiH3* + Br*": 32}, "adsorption_energy_eV": {"reaction": "SiH3Br(g) → SiH3Br*", "rev-vdW-DF2": -1.71, "r²SCAN+rVV10": -1.76, "optB88-vdW": -1.74, "RPBE": -0.94, "range": "0.82 eV, 53% of their mean size (0.05 eV without RPBE)", "signs": "agree"}, "formation_energy_eV": {"reaction": "SiH4(g) + HBr(g) → SiH3Br* + H2(g)", "rev-vdW-DF2": -2.45, "r²SCAN+rVV10": -2.54, "optB88-vdW": -2.5, "RPBE": -1.62, "range": "0.92 eV, 40% of their mean size (0.09 eV without RPBE)", "signs": "agree"}, "desorption": {"about": "Whole, by detailed balance with an ideal gas, assuming that every collision sticks with no barrier, on 15 sites a nm². It may react sooner. The adsorbate's atoms vibrate harmonically on a rigid slab, with imaginary modes and those under 50 cm⁻¹ raised to that, which understates the entropy of what is loosely bound.", "°C": [200, 300, 400], "rev-vdW-DF2_zero_point_change_on_adsorbing_eV": -0.07, "free_energy_of_adsorption_at_10_Pa_eV": {"rev-vdW-DF2": [-0.56, -0.31, -0.07], "r²SCAN+rVV10": [-0.61, -0.36, -0.12], "optB88-vdW": [-0.59, -0.34, -0.1], "RPBE": [0.21, 0.46, 0.7]}, "log10_rate_constant_per_s": {"rev-vdW-DF2": [-2.0, 1.1, 3.3], "r²SCAN+rVV10": [-2.6, 0.7, 2.9], "optB88-vdW": [-2.4, 0.8, 3.1], "RPBE": [6.2, 7.9, 9.1], "range": [8.8, 7.2, 6.2], "range_without_RPBE": [0.6, 0.4, 0.4]}}, "in_rev-vdW-DF2": {"bonded": "Si to 2 Sc and 1 Si; H to 1 Sc (×2); Br to 1 Sc", "bonds_to_the_slab_Å": {"Si1–Sc(s)": [2.74, 2.76], "Si1–Si(s)": [2.88], "H3–Sc(s)": [1.99], "H4–Sc(s)": [2.03], "Br5–Sc(s)": [2.83]}, "own_bonds_Å": {"Si1–H2": 1.51, "Si1–H3": 1.66, "Si1–H4": 1.74, "Si1–Br5": 2.52}, "bader_charge_e": -1.2, "bader_charges_e": {"Si1": 1.42, "H2": -0.65, "H3": -0.66, "H4": -0.63, "Br5": -0.68}, "work_function_eV": {"clean": 2.93, "with_it": 3.74}, "d_band_centre_of_the_bonded_atoms_when_clean_eV": 1.38, "largest_move_of_a_slab_atom_Å": 0.18, "wavenumbers_cm-1": "26 60 97 156 179 239 426 565 591 727 992 1132 1216 1352 2046", "poses_and_their_eV_above_it_on_the_structures_mesh": [["Si to 2 Sc and 1 Si; H to 1 Sc (×2); Br to 1 Sc", 0.0], ["Si to 4 Sc and 1 Si; H to 2 Sc (×2)", 0.41]], "structure_Å": "Si1 0.00 0.00 1.99; H2 -0.44 -0.17 3.43; H3 0.88 -1.40 2.04; H4 -0.69 1.57 1.73; Br5 2.13 1.18 2.63; Si(s) 0.85 0.93 -0.60; Sc(s) -1.76 0.94 0.12; Sc(s) 0.98 -1.72 0.07; Sc(s) 3.45 0.95 0.14"}, "doubts": ["Some of these results are doubtful; see the notes after them."], "notes_on_the_results": {"doubts": ["In DFT 3 of its 5 starts didn't stay whole, and the lowest of those became SiH3* + Br*, so this minimum may be a high and short-lived one, whose energy is no guide to how strongly the face binds it."]}, "run_times": ["a search for a fragment's poses with the learned potential PET-MAD (69 atoms): 311 s on 16 vCPUs (AMD EPYC).", "relaxations with a learned potential, and not DFT (69 atoms): 13 s on one shared H100.", "rev-vdW-DF2 relaxation of a slab, 6 runs (64 to 69 atoms): 36 to 335 s each on 16 vCPUs (AMD EPYC, Intel Xeon).", "rev-vdW-DF2 single point on a slab, with a search for lower electronic states, 3 runs (64 to 69 atoms): 26 to 792 s each on 16 vCPUs (AMD EPYC, Intel Xeon).", "r²SCAN+rVV10 single point on a slab, with a search for lower electronic states, 2 runs (64 to 69 atoms): 99 to 177 s each on 16 vCPUs (AMD EPYC, Intel Xeon).", "optB88-vdW single point on a slab, with a search for lower electronic states, 2 runs (64 to 69 atoms): 34 to 75 s each on 16 vCPUs (AMD EPYC, Intel Xeon).", "RPBE single point on a slab, with a search for lower electronic states, 2 runs (64 to 69 atoms): 48 to 98 s each on 16 vCPUs (Intel Xeon).", "rev-vdW-DF2 force constants of an adsorbate by finite differences in the DFT code (69 atoms): 389 s on 16 vCPUs (Intel Xeon)."]}